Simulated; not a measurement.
{"material": "amorphous Si₇₇N₂₃ at 2.655 g/cm³", "family": "covalent amorphous films", "design": {"base": "Si", "second": "N", "second_percent": 23, "third": null, "third_percent": 0, "fourth": null, "fourth_percent": 0, "packing": 105}, "nominal_atomic_percent": {"N": 23.0, "Si": 77.0}, "method": "One cell of this glass, which learned potentials quenched from the melt and DFT then relaxed. One cell's values scatter about the glass's. Springs hindered gas molecules from forming while it was hot, and where there is Si they also hinder any O from bonding to C or H. The density is an input. So fast a quench leaves far more dangling bonds than a real film has, and the composition may really crystallise or unmix. VASP then calculated the cells in r²SCAN+rVV10 at one k-point, without spin. A cell counts as relaxed if no force is over 0.15 eV/Å. A learned potential proposes how the ions follow a strain or a field, and directions in which it slides are pinned. That can leave one cell's modulus a fifth too high. The moduli are Voigt's averages, an upper bound. Neighbours are counted within 0.4 Å of the sum of their covalent radii but not across four-membered rings, and their means are over the atoms other than hydrogen. The mean bond length averages each kind of bond's median, and leaves out bonds to hydrogen. The formation energy is from the elements' crystals and molecules, whose runs had their own cutoff and k-meshes, with no correction. The electrons' responses are plain r²SCAN's. The spectrum is of independent electrons on a finer mesh, with the empty bands raised by HSE06's shift. The index is at 633 nm, from ε∞ in a finite field, with that spectrum's dispersion. A defect's absorption can pull a cell's index below √ε∞.", "check_against_measurements": {"summary": "Against measurements on deposited films, at their measured densities, this method's mean error, and its root-mean-square error in a change, were: Young's modulus 15% high and 31% (9 cases, and 4 with no value); index 31% high and 76% (10 cases, and 7 with no value); dielectric constant κ 4% low and 23% (13 cases, and 1 with no value). Over amorphous materials of all sorts, they were 1% high and 2% for 50 bond lengths, and 1% high and 13% for 53 coordination numbers. The index did no better than predicting no change. No formation energy or thermal conductivity was compared.", "properties": {"Young's modulus": {"bar": "missed, with an error in a change of 31%, against a bar of 22% and 143% for predicting no change", "least_change_taken_as_resolved": "37%"}, "dielectric constant κ": {"bar": "missed, with an error in a change of 23%, against a bar of 15% and 40% for predicting no change", "least_change_taken_as_resolved": "27%"}, "mean bond length": {"bar": "missed, with an error in a change of 2.7% among films, against a bar of 2% and 22% for predicting no change", "least_change_taken_as_resolved": "4%"}, "mean coordination number": {"bar": "missed, with an error in a change of 13% (15% among films), against a bar of 10% and 69% for predicting no change", "least_change_taken_as_resolved": "17%"}}, "failed": {"refractive index": "an error in a change of 76%, against a bar of 3.5% and 18% for predicting no change"}}, "atoms_in_the_cell": {"N": 22, "Si": 75}, "density_g_per_cm3": 2.655, "youngs_modulus_gpa": 148.348, "mean_coordination": 3.773, "mean_bond_length_angstrom": 2.131, "formation_energy_ev_per_atom": -0.197, "pressure_gpa": 2.262, "bulk_modulus_gpa": 107.297, "shear_modulus_gpa": 58.425, "failures": [], "structure_from_the_learned_potential": {"cubic_cell_side_angstrom": 11.473, "positions_angstrom": {"N": [[7.398, 6.381, 3.945], [9.977, 7.903, 4.142], [2.352, 0.609, 5.571], [5.739, 10.916, 2.577], [6.665, 5.517, 6.61], [4.842, 0.969, 0.317], [8.674, 10.645, 6.375], [10.642, 8.829, 6.877], [7.606, 9.276, 4.025], [9.626, 1.887, 5.638], [7.255, 3.417, 4.684], [10.6, 2.355, 8.126], [2.421, 3.055, 4.581], [8.42, 10.713, 1.881], [4.905, 1.552, 5.137], [3.414, 0.983, 2.876], [11.372, 0.058, 6.557], [10.091, 10.718, 8.903], [7.418, 0.669, 4.471], [7.831, 1.596, 7.504], [9.191, 4.735, 5.299], [5.854, 2.262, 2.629]], "Si": [[2.011, 9.935, 8.412], [7.342, 10.793, 3.27], [0.79, 5.313, 6.272], [7.102, 6.026, 8.25], [8.806, 9.824, 9.756], [2.0, 0.702, 1.872], [8.381, 7.804, 3.409], [6.926, 8.4, 9.043], [9.881, 8.113, 10.824], [2.124, 4.565, 9.036], [9.799, 1.617, 0.614], [5.94, 5.995, 3.025], [3.502, 9.73, 10.217], [3.346, 4.297, 1.614], [9.635, 7.811, 5.903], [2.111, 2.637, 0.574], [8.339, 0.799, 5.976], [0.517, 2.797, 9.09], [7.52, 5.106, 5.156], [5.785, 4.916, 9.888], [0.035, 0.632, 3.171], [10.015, 5.583, 6.53], [11.469, 2.934, 11.257], [0.861, 8.447, 7.038], [10.699, 4.764, 2.498], [6.297, 0.443, 10.935], [4.881, 7.819, 7.74], [3.307, 1.576, 4.482], [11.391, 9.575, 0.184], [0.912, 11.205, 5.158], [3.696, 1.727, 10.66], [7.126, 4.033, 0.106], [11.124, 5.118, 0.24], [0.182, 7.884, 3.539], [1.637, 3.142, 6.157], [10.134, 11.009, 1.6], [1.913, 0.976, 9.239], [3.892, 8.619, 4.479], [5.602, 10.473, 9.232], [8.908, 2.588, 8.537], [0.691, 5.713, 3.979], [6.326, 2.047, 4.257], [9.148, 5.03, 8.598], [4.594, 9.566, 2.45], [3.012, 6.542, 1.017], [1.636, 8.996, 4.944], [7.997, 2.079, 10.691], [4.9, 5.723, 6.59], [4.968, 2.86, 9.032], [6.701, 8.165, 11.389], [10.18, 10.445, 7.193], [3.617, 5.71, 10.435], [8.917, 5.176, 1.062], [2.911, 0.265, 7.212], [7.719, 9.257, 5.781], [4.945, 0.914, 2.058], [10.179, 2.554, 2.724], [10.776, 6.29, 9.767], [9.017, 3.151, 4.647], [8.538, 7.414, 1.089], [5.671, 3.866, 1.905], [1.35, 8.265, 1.45], [0.228, 10.774, 9.688], [5.119, 7.529, 1.445], [1.171, 6.574, 8.33], [5.35, 9.454, 6.158], [5.058, 0.35, 6.444], [2.786, 10.083, 1.035], [3.193, 7.642, 9.241], [4.137, 6.236, 4.475], [11.08, 1.79, 6.571], [7.626, 10.321, 0.345], [6.291, 1.121, 8.176], [3.589, 3.825, 7.43], [2.635, 4.561, 3.737]]}}, "structure_relaxed_by_dft": {"cubic_cell_side_angstrom": 11.473, "positions_angstrom": {"N": [[7.377, 6.388, 3.942], [9.965, 7.908, 4.122], [2.367, 0.606, 5.545], [5.772, 10.934, 2.562], [6.616, 5.535, 6.614], [4.843, 0.96, 0.29], [8.686, 10.642, 6.369], [10.688, 8.832, 6.822], [7.595, 9.287, 4.035], [9.634, 1.919, 5.66], [7.247, 3.425, 4.691], [10.63, 2.321, 8.175], [2.407, 3.078, 4.579], [8.446, 10.683, 1.871], [4.903, 1.573, 5.109], [3.432, 1.012, 2.857], [11.376, 0.07, 6.542], [10.112, 10.7, 8.898], [7.442, 0.688, 4.459], [7.869, 1.573, 7.54], [9.168, 4.757, 5.31], [5.876, 2.269, 2.604]], "Si": [[2.039, 9.856, 8.28], [7.369, 10.803, 3.264], [0.794, 5.385, 6.309], [7.087, 6.06, 8.239], [8.836, 9.809, 9.777], [2.023, 0.691, 1.86], [8.355, 7.815, 3.404], [6.934, 8.421, 9.046], [9.865, 8.1, 10.866], [2.098, 4.589, 9.069], [9.801, 1.626, 0.645], [5.931, 5.983, 3.003], [3.445, 9.788, 10.184], [3.34, 4.31, 1.639], [9.645, 7.824, 5.888], [2.12, 2.657, 0.59], [8.345, 0.805, 5.99], [0.558, 2.75, 9.147], [7.49, 5.122, 5.168], [5.797, 4.921, 9.891], [0.048, 0.602, 3.149], [10.01, 5.598, 6.536], [0.003, 2.946, 11.293], [0.891, 8.352, 6.981], [10.689, 4.754, 2.523], [6.295, 0.396, 10.918], [4.74, 7.776, 7.74], [3.299, 1.6, 4.463], [11.42, 9.548, 0.143], [0.919, 11.205, 5.152], [3.694, 1.773, 10.671], [7.13, 4.022, 0.105], [11.1, 5.135, 0.265], [0.174, 7.889, 3.514], [1.631, 3.188, 6.16], [10.162, 10.995, 1.569], [1.974, 0.941, 9.238], [3.918, 8.663, 4.493], [5.577, 10.426, 9.159], [8.931, 2.565, 8.575], [0.663, 5.731, 3.997], [6.333, 2.052, 4.242], [9.097, 4.994, 8.572], [4.636, 9.575, 2.458], [3.039, 6.566, 1.047], [1.637, 9.001, 4.909], [7.999, 2.045, 10.715], [4.834, 5.725, 6.568], [4.958, 2.864, 9.007], [6.716, 8.159, 11.371], [10.201, 10.434, 7.187], [3.645, 5.684, 10.466], [8.902, 5.149, 1.092], [2.921, 0.241, 7.197], [7.715, 9.263, 5.795], [4.961, 0.92, 2.035], [10.192, 2.534, 2.755], [10.669, 6.261, 9.781], [9.008, 3.174, 4.656], [8.514, 7.388, 1.115], [5.66, 3.87, 1.89], [1.352, 8.234, 1.43], [0.303, 10.705, 9.61], [5.141, 7.536, 1.437], [1.12, 6.609, 8.471], [5.351, 9.46, 6.241], [5.074, 0.377, 6.407], [2.798, 10.055, 1.046], [3.168, 7.639, 9.346], [4.117, 6.275, 4.445], [11.084, 1.802, 6.598], [7.624, 10.309, 0.341], [6.284, 1.125, 8.141], [3.559, 3.869, 7.445], [2.615, 4.592, 3.743]]}}, "run_times": ["melt and quenches on learned NEPs in LAMMPS, and an anneal on PET-MAD-S 1.6, 6 runs (97 to 103 atoms): 2,986 to 4,535 s each on 4 vCPUs (AMD EPYC, Intel Xeon).", "r²SCAN+rVV10 relaxation in VASP, 6 runs (97 to 103 atoms): 288 to 1,839 s each on 16 vCPUs (AMD EPYC, Intel Xeon).", "r²SCAN response to a field in VASP, 4 runs (97 to 103 atoms): 985 to 4,440 s each on 16 vCPUs (AMD EPYC, Intel Xeon).", "r²SCAN+rVV10 force constants in VASP, 4 runs (97 to 103 atoms): 396 to 1,180 s each on 16 vCPUs (AMD EPYC).", "r²SCAN+rVV10 elastic constants in VASP, 6 runs (97 to 103 atoms): 959 to 1,840 s each on 16 vCPUs (AMD EPYC, Intel Xeon).", "HSE06 levels in VASP, 4 runs (97 to 103 atoms): 125 to 160 s each on 16 vCPUs (AMD EPYC, Intel Xeon).", "r²SCAN optical spectrum in VASP, 4 runs (97 to 103 atoms): 392 to 546 s each on 16 vCPUs (AMD EPYC, Intel Xeon)."]}